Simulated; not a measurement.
{"formula": "ScRh8", "space_group": "I4/mmm", "property": "magnetic ground state among collinear orders", "method": {"name": "r²SCAN", "program": "dft", "known_error": "On metals with no moment on V to Ni or in an f shell in our tests, it told rightly whether a magnet has a net moment or is an antiferromagnet in 4 of 7, gave moments to 7 of 18 that have no magnetic order, and made weak magnets' moments several times too large. Its competing phases and elements may have used any of our builds. Put on one zero, their energies agreed within 0.13 meV per atom in nine of ten, but about one magnetic run in fifty ended in another state."}, "notes": ["The moments are spins alone, and a site's is that within a sphere whose radius is about 0.4 of its atom's shortest bond.", "A label such as Rh1 counts that element's sites, in the structure's order."], "caution": "Some of these results are doubtful; see the notes after them.", "values": {"magnetic_order": "ferromagnetic", "kind_of_order_is_decided_in_this_method": false, "net_moment_μB_per_formula_unit": 1.38, "magnetisation_T": 0.13, "site_moments_μB": {"Rh1": 0.22, "Rh2": 0.14}, "spin_polarisation_at_fermi_level_percent": -6, "list_of_orders": [{"order": "parallel spins", "energy_meV_per_magnetic_atom": 0}, {"order": "no moments", "energy_meV_per_magnetic_atom": 1.3}]}, "structure": {"cell": {"a": 8.17, "c": 3.845}, "sites": [["Sc", "2a", 0, 0, 0], ["Rh", "8h", 0.3293, 0.3293, 0], ["Rh", "8i", 0.3341, 0, 0]], "relaxed_in": "r²SCAN", "starting_structure": "a calculated one from the Open Quantum Materials Database"}, "ground_state": {"method": "r²SCAN", "program": "dft", "energy_above_hull_meV_per_atom": 99}, "notes_on_the_results": {"notes": ["By their coarse meshes of k-points, the list's energies can be several meV off.", "The polarisation is averaged over about 0.1 eV, and is negative since it favours the minority spin.", "The magnetic order is undecided, since the lowest states are too close to rank with confidence. One of them has no moments, and the values are for another. DFT often gives a metal weak moments that the real one lacks, so this one's may not be real.", "This is the lowest state found from seven collinear starts. The list's distances and energies, per Rh, are from rougher runs with fewer k-points, on the structure relaxed from parallel spins. With the full k-points, and relaxed only where that promised a gain, the best other state lies 1.5 meV per Rh higher."]}}